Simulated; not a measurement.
{"formula": "Ac2NiNpO8", "space_group": "P-1", "property": "relaxed structure and formation energy", "method": {"name": "r²SCAN+U (U = 2.4 eV on Ni)", "program": "dft", "known_error": "On oxides and halides with a U in our tests, it missed measured formation enthalpies by 0.03 eV per atom and volumes by 1% on average."}, "notes": ["A learned potential took the relaxation's first steps, and DFT finished it. No distortion of lower symmetry was looked for, except any that an order of spins or orbitals brings, so the crystal may be unstable against one.", "The values with spin–orbit coupling rest on a further run, with no atom moved and the spins started along c. All the others leave it out. With Pa to Cm we haven't tested the coupling's effect on the formation energy against measurement, and it can differ much between functionals and between programs.", "The hull is built from a list of measured and predicted phases of these elements, in the same method. Most of those were relaxed by a learned potential and then loosely by DFT, which in a few left the potential's cell as it was.", "The energies of the metals with a U, and of O₂, F₂ and Cl₂, each have a shift that is fitted to measured formation enthalpies.", "A label such as O1 counts that element's sites, in the structure's order.", "Our list of phases has no other structure of this formula, so none was compared.", "Actinium and neptunium have no stable isotopes, so this crystal is radioactive.", "In our tests on oxides, the gap in r²SCAN with a U missed measured ones by 0.5 eV on average, and was about as often too wide as too narrow.", "With spin–orbit coupling a gap in r²SCAN+U is usually too narrow, so it needn't be nearer the real one than the gap without.", "r²SCAN+U can choose the wrong magnetic order, or give one to a crystal that really has none."], "caution": "Some of these results are doubtful; see the notes after them.", "values": {"formation_energy_eV_per_atom": -2.799, "energy_above_hull_meV_per_atom": 98, "band_gap_eV": 0.92, "gap_is_direct": false, "least_direct_gap_eV": 1.0, "density_g_per_cm3": 8.1, "volume_Å3_per_atom": 15.0, "magnetic_order": "ferromagnetic", "kind_of_order_is_decided_in_this_method": false, "net_moment_μB_per_formula_unit": 1.0, "formation_energy_with_spin_orbit_eV_per_atom": -2.824, "band_gap_with_spin_orbit_eV": 0.82, "dimensions_of_bonding": 3, "is_polar": false, "nearest_neighbours_Å": {"Ni–O": 1.78, "Np–O": 1.89, "Ac–O": 2.47}, "neighbours": {"Ni": "4 O (2 at 1.78 and 2 at 1.90 Å) and 2 Ac at 3.35 Å [NiO₄ square]", "Ac": "8 O at 2.47 to 2.78 Å and 1 Ni at 3.35 Å", "Np": "6 O (2 at 1.89, 2 at 1.96 and 2 at 2.30 Å) [NpO₆ octahedron, uneven bonds, angles 80 to 100°]", "O1": "1 Ni at 1.90 Å, 1 Np at 2.30 Å and 2 Ac at 2.63 and 2.73 Å", "O2 and O4": "1 Np at 1.89 to 1.96 Å and 2 Ac at 2.51 to 2.78 Å", "O3": "1 Ni at 1.78 Å and 2 Ac at 2.47 Å"}, "shortest_distances_of_other_pairs_Å": {"Ac–Np": 3.77, "Ni–Np": 3.87, "Ac–Ac": 3.92}, "lowest_mixture_of_other_formulas": [{"formula": "AcNpO5", "space_group": "Immm", "share_of_atoms": 0.583, "formation_energy_eV_per_atom": -3.193, "structure_is_from": "Alexandria"}, {"formula": "AcNiO3", "space_group": "Pm-3m", "share_of_atoms": 0.417, "formation_energy_eV_per_atom": -2.481, "structure_is_from": "the Materials Project"}], "energy_above_that_mixture_meV_per_atom": 98}, "structure": {"cell": {"a": 4.483, "b": 5.403, "c": 7.739, "alpha": 77.89, "beta": 83.07, "gamma": 80.27}, "sites": [["Ni", "1a", 0, 0, 0], ["Ac", "2i", 0.4395, 0.4232, 0.7714], ["Np", "1b", 0, 0, 0.5], ["O", "2i", 0.0106, 0.1538, 0.7547], ["O", "2i", 0.1055, 0.2875, 0.3338], ["O", "2i", 0.2967, 0.7516, 0.9575], ["O", "2i", 0.3981, 0.7839, 0.4936]], "relaxed_in": "r²SCAN+U (U = 2.4 eV on Ni)", "before_relaxation": {"source": "a calculated one from the Alexandria database", "space_group": "P-1", "cell": {"a": 4.522, "b": 5.45, "c": 7.766, "alpha": 78.88, "beta": 83.84, "gamma": 80.22}, "sites": [["Ni", "1a", 0, 0, 0], ["Ac", "2i", 0.4437, 0.4313, 0.7688], ["Np", "1b", 0, 0, 0.5], ["O", "2i", 0.0214, 0.1534, 0.7541], ["O", "2i", 0.1044, 0.2876, 0.3345], ["O", "2i", 0.2982, 0.7467, 0.962], ["O", "2i", 0.3982, 0.7836, 0.4928]]}}, "notes_on_the_results": {"notes": ["Another state ties with parallel spins, which are shown by convention.", "The lowest orders that were compared lie within 1 meV per magnetic atom of each other, so in this method the crystal would order only below about 10 K, if at all, unless other pairs of spins couple more strongly.", "Through its 4 O, Ni shares edges with 2 Ac, and corners with 4 Ac and 2 Np. Through its 8 O, Ac shares edges with 1 Ni, 4 Ac and 2 Np, and corners with 2 Ni and 2 Np. Through its 6 O, Np shares edges with 4 Ac, and corners with 2 Ni and 4 Ac.", "The formation energy is relative to Ni's fitted energy, fcc Ac, α-Np and O₂'s fitted energy.", "The magnetic order is undecided, since the lowest states are too close to rank with confidence.", "Occupations of the d shells' natural orbitals, out of 1 for each spin, with U = 2.4 eV on Ni: Ni, majority 1.00 × 2, 0.99, 0.96, 0.60 and minority 0.99 × 2, 0.95, 0.44, 0.26.", "The electrons with a U may settle in several states, and this is the lowest that a search found in this cell.", "The band gap runs from the top of the valence bands at a point near k = (0.07, 0.44, 0.3) in the minority spin to the bottom of the conduction bands at the zone-boundary point k = (0.5, 0.5, 0.5) in the other. The least direct gap within one spin lies at a point near k = (0.05, 0.44, 0.33). Here k is in the reciprocal axes of the conventional cell."]}, "run_times": {"relaxation_and_ground_state": ["The learned potential PET-OMat, first guess at the structure, which DFT may not use (12 atoms): 15 s on 4 vCPUs (AMD EPYC).", "r²SCAN+U single point, 7 runs (12 atoms): from 35 s (32 k-points, spin-polarised, light settings) to 95 s (48 k-points, spin-polarised) on 4 vCPUs (Intel Xeon), summing to 7.7 min.", "r²SCAN+U single point, 22 runs (spin-polarised): from 14 s (12 atoms, 112 k-points, light settings) to 3.7 min (12 atoms, 256 k-points) on 16 vCPUs, summing to 22 min.", "r²SCAN+U search for the lowest filling of the orbitals, 3 runs (12 atoms, 18 k-points, spin-polarised, light settings): 28 to 53 s each on 4 vCPUs (Intel Xeon), summing to 2.2 min.", "r²SCAN+U relaxation (12 atoms, 112 k-points, spin-polarised, 10 steps): 4.1 min on 16 vCPUs (Intel Xeon).", "r²SCAN+U single point with band energies, 3 runs (12 atoms, spin-polarised): from 26 s (72 k-points, bands at 19 k-points) to 2.1 min (240 k-points, bands at 386 k-points) on 16 vCPUs (Intel Xeon), summing to 3.9 min.", "r²SCAN+U+SOC single point with band energies, 2 runs (12 atoms, 72 k-points): 2.5 min (bands at 19 k-points) and 9.1 min (with a search for the band edges over many further k-points) on 16 vCPUs (Intel Xeon).", "Together these used 12 vCPU-hours."]}}